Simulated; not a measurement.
{"formula": "MnSnO3", "space_group": "R3c", "property": "Bader charges", "method": {"name": "r²SCAN+U (U = 1.7 eV on Mn), with Bader's analysis of the density", "program": "our DFT code", "known_error": "In our tests on over 100 crystals, our DFT code's and VASP's mean charges of an element differed by 0.01 e in the median, and by about 0.3 e at most, in perchlorates, where our DFT code's match a calculation with all the electrons."}, "notes": ["A Bader charge is not an oxidation state: in a salt it's usually smaller, and in an alloy it also counts how the atoms share the space.", "Our own script averages the atoms' charges, and gives any maximum of the density on a bond between two like atoms of a non-metal or metalloid to those atoms.", "The values leave out spin–orbit coupling.", "The remaining notes are on the crystal's structure and ground state.", "In our tests on oxides of divalent Mn or Ni, the gap in r²SCAN with a U was mostly too narrow, by up to 1.8 eV.", "r²SCAN+U can choose the wrong magnetic order, or give one to a crystal that really has none."], "caution": "The crystal's structure or ground state is in some doubt; see the notes after the results.", "values": {"mean_charges_e": {"Mn": 1.52, "Sn": 2.57, "O": -1.36}, "mean_basin_volumes_Å3": {"Mn": 10.4, "Sn": 10.0, "O": 12.9}}, "structure": {"cell": {"a": 5.393, "c": 14.071}, "sites": [["Mn", "6a", 0, 0, 0], ["Sn", "6a", 0, 0, 0.2186], ["O", "18b", 0.0497, 0.3544, 0.2885]], "relaxed_in": "r²SCAN+U (U = 1.7 eV on Mn)", "starting_structure": "a calculated one from the Materials Cloud three-dimensional crystals database, as copied in the data set Massive Atomic Diversity"}, "ground_state": {"method": "r²SCAN+U", "program": "our DFT code", "energy_above_hull_meV_per_atom": 14, "magnetic_order": "antiferromagnetic"}, "notes_on_the_results": {"notes": ["The remaining notes are on the crystal's structure and ground state.", "Another structure of this formula, a measured one (COD 1004021) in space group R-3, lies 12 meV per atom below the crystal."]}, "run_times": {"this_property": ["Our DFT code, r²SCAN+U single point with Bader charges (10 atoms, 7×7×7 k-mesh, spin-polarised): 54 s on 4 vCPUs (AMD EPYC)."]}}